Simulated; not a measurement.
{"formula": "NbOsTe4", "space_group": "Pmn2_1", "property": "relaxed structure and formation energy", "method": {"name": "r²SCAN+rVV10", "program": "dft", "known_error": "On layered crystals in our tests, it missed measured formation enthalpies by 0.08 eV per atom and volumes by 1.9% on average. Its competing phases and elements may have used any of our builds. Put on one zero, their energies agreed within 0.13 meV per atom in nine of ten, but about one magnetic run in fifty ended in another state."}, "notes": ["A learned potential took the relaxation's first steps, and DFT finished it. No distortion of lower symmetry was looked for, except any that an order of spins or orbitals brings, so the crystal may be unstable against one.", "The values with spin–orbit coupling rest on a further run, with no atom moved. All the others leave it out.", "The hull is built from a list of measured and predicted phases of these elements, in the same method. Most of those were relaxed by a learned potential and then loosely by DFT, which in a few left the potential's cell as it was.", "In our tests the cohesive energies of 22 transition metals missed by 0.4 eV per atom on average, and a compound carries its elements' errors in proportion.", "The states at the Fermi level are averaged over about 0.1 eV.", "A label such as Os1 counts that element's sites, in the structure's order.", "The formation energy is relative to hcp Os, bcc Nb and trigonal Te.", "Our list of phases has no other structure of this formula, so none was compared."], "values": {"formation_energy_eV_per_atom": -0.33, "energy_above_hull_meV_per_atom": 20, "cohesive_energy_eV_per_atom": 4.56, "band_gap_eV": 0.0, "states_at_fermi_level_per_eV_per_atom": 0.38, "unenhanced_sommerfeld_coefficient_mJ_per_K2_per_mol_of_atoms": 0.9, "density_g_per_cm3": 8.42, "volume_Å3_per_atom": 26.07, "magnetic_order": "none", "formation_energy_with_spin_orbit_eV_per_atom": -0.323, "band_gap_with_spin_orbit_eV": 0.0, "states_at_fermi_level_with_spin_orbit_per_eV_per_atom": 0.4, "dimensions_of_bonding": 2, "is_polar": true, "nearest_neighbours_Å": {"Os–Te": 2.67, "Nb–Te": 2.68}, "neighbours": {"Os1 and Os2": "6 Te at 2.67 to 2.74 Å and 2 Nb at 2.93 to 2.95 Å [OsTe₆ octahedron, angles 77 to 116°]", "Nb1 and Nb2": "6 Te at 2.68 to 2.94 Å and 2 Os at 2.93 to 2.95 Å [NbTe₆ octahedron, angles 76 to 113°; 1 more Te at 3.76 to 3.81 Å]", "Te1 and Te7": "3 Os at 2.70 to 2.74 Å", "Te2 and Te4": "1 Os at 2.67 to 2.69 Å and 2 Nb at 2.76 Å", "Te3": "3 Nb (2 at 2.90 and 1 at 2.94 Å)", "Te5": "3 Nb (2 at 2.87 and 1 at 2.91 Å)", "Te6 and Te8": "2 Os at 2.67 to 2.68 Å and 1 Nb at 2.68 to 2.69 Å"}, "shortest_distances_of_other_pairs_Å": {"Os–Os": 3.77, "Nb–Nb": 3.77}, "lowest_mixture_of_other_formulas": [{"formula": "NbTe2", "space_group": "C2/m", "share_of_atoms": 0.5, "formation_energy_eV_per_atom": -0.547, "structure_is_from": "the Materials Project"}, {"formula": "OsTe2", "space_group": "Pnnm", "share_of_atoms": 0.5, "formation_energy_eV_per_atom": -0.153, "structure_is_by_analogy": true}], "energy_above_that_mixture_meV_per_atom": 20}, "structure": {"cell": {"a": 3.772, "b": 12.467, "c": 13.303}, "sites": [["Os", "2a", 0, 0.0368, 0], ["Os", "2a", 0, 0.2687, 0.4857], ["Nb", "2a", 0, 0.5526, 0.0036], ["Nb", "2a", 0, 0.7823, 0.4864], ["Te", "2a", 0, 0.0715, 0.3942], ["Te", "2a", 0, 0.1689, 0.8421], ["Te", "2a", 0, 0.3424, 0.1032], ["Te", "2a", 0, 0.3975, 0.6476], ["Te", "2a", 0, 0.5725, 0.3911], ["Te", "2a", 0, 0.6906, 0.8482], ["Te", "2a", 0, 0.8398, 0.09], ["Te", "2a", 0, 0.9243, 0.6373]], "relaxed_in": "r²SCAN+rVV10", "before_relaxation": {"source": "a calculated one from the Materials Project", "space_group": "Pmn2_1", "cell": {"a": 3.779, "b": 12.617, "c": 13.658}, "sites": [["Os", "2a", 0, 0.0449, 0], ["Os", "2a", 0, 0.2631, 0.4866], ["Nb", "2a", 0, 0.5589, 0.0032], ["Nb", "2a", 0, 0.7754, 0.4868], ["Te", "2a", 0, 0.0651, 0.3972], ["Te", "2a", 0, 0.1753, 0.8448], ["Te", "2a", 0, 0.3501, 0.1007], ["Te", "2a", 0, 0.3911, 0.6449], ["Te", "2a", 0, 0.5665, 0.3925], ["Te", "2a", 0, 0.6971, 0.8516], ["Te", "2a", 0, 0.8477, 0.0886], ["Te", "2a", 0, 0.9168, 0.6348]]}}, "notes_on_the_results": {"notes": ["Through its 6 Te, each Os shares edges with 4 Os and 2 Nb. Through its 6 Te, each Nb shares edges with 2 Os and 4 Nb.", "The strongest bonds, judged by their lengths, form layers, and the shortest contact between those is Te–Te at 3.77 Å.", "The OsTe₂ in the mixture lies 3 meV per atom below a measured form, which is in space group Pa-3 (COD 8104490).", "No lower state came from starting with parallel or opposed spins. The first, coarse run had moments, which died in the relaxation."]}, "run_times": {"relaxation_and_ground_state": ["The learned potential PET-MAD, first guess at the structure, which DFT may not use (24 atoms): 14 s on 4 vCPUs (AMD EPYC).", "r²SCAN+rVV10 single point, 11 runs: from 11 s (24 atoms, 56 k-points, light settings) to 2.0 min (48 atoms, 36 k-points, spin-polarised, light settings) on 16 vCPUs, summing to 7.1 min.", "r²SCAN+rVV10 relaxation, 3 runs (24 atoms): from 71 s (144 k-points, 7 steps) to 99 s (56 k-points, spin-polarised, 8 steps) on 16 vCPUs (AMD EPYC), summing to 4.4 min.", "r²SCAN+rVV10 single point with band energies (24 atoms, 108 k-points, bands at 92 k-points): 74 s on 16 vCPUs (AMD EPYC).", "r²SCAN+rVV10 single point with density of states (24 atoms, 32 k-points, 256-point k-mesh for the density of states): 30 s on 16 vCPUs (AMD EPYC).", "r²SCAN+rVV10+SOC single point with density of states (24 atoms, 32 k-points, 256-point k-mesh for the density of states): 2.3 min on 16 vCPUs (AMD EPYC).", "Together these used 4.2 vCPU-hours."]}}